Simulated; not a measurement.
{"formula": "C13H14O7", "space_group": "C2/c", "property": "band gap", "method": {"name": "HSE06, without phonons or spin–orbit coupling, but for the values that name the coupling", "program": "dft", "known_error": ""}, "notes": ["Coordinates of k are in the reciprocal axes of the conventional cell."], "values": {"band_gap_eV": 3.39, "gap_type": "direct", "valence_top_at": "Γ", "conduction_bottom_at": "Γ", "least_direct_gap_eV": 3.39, "band_gap_with_spin_orbit_eV": 3.39}, "structure": {"cell": {"a": 14.494, "b": 7.643, "c": 10.748, "beta": 98.6}, "sites": [["C", "4e", 0, 0.0751, 0.25], ["C", "8f", 0.035, 0.1911, 0.8869], ["C", "8f", 0.0527, 0.0163, 0.8563], ["C", "8f", 0.0859, 0.2755, 0.9872], ["C", "8f", 0.1216, 0.0747, 0.4399], ["C", "8f", 0.158, 0.1857, 0.0629], ["C", "8f", 0.175, 0.0105, 0.0397], ["H", "8f", 0.0234, 0.2594, 0.6658], ["H", "8f", 0.0687, 0.408, 0.0109], ["H", "8f", 0.0866, 0.286, 0.3563], ["H", "8f", 0.1659, 0.3562, 0.5843], ["H", "8f", 0.1939, 0.3929, 0.1636], ["H", "8f", 0.2105, 0.3414, 0.726], ["H", "8f", 0.2294, 0.0603, 0.5993], ["O", "4e", 0, 0.242, 0.25], ["O", "8f", 0.1371, 0.2471, 0.4248], ["O", "8f", 0.1671, 0.4102, 0.6666], ["O", "8f", 0.2098, 0.2641, 0.1609]], "relaxed_in": "r²SCAN+rVV10", "starting_structure": "a measured one from the Crystallography Open Database"}, "ground_state": {"method": "r²SCAN+rVV10", "program": "dft", "energy_above_hull_meV_per_atom": 173, "band_gap_eV": 2.73, "magnetic_order": "none"}, "notes_on_the_results": {"notes": ["The valence bands are as high at the zone-boundary point k = (1, 0, 0), to within 0.01 eV.", "Spin–orbit coupling doesn't change the gap in r²SCAN on this structure, and so is taken not to change HSE06's.", "The remaining notes are on the crystal's structure and ground state.", "Its volume ends 8% smaller than in the measured structure from which it began. The calculation leaves out thermal and zero-point expansion."]}, "run_times": {"this_property": ["HSE06 single point with band energies (68 atoms, 18 k-points, bands at 6 k-points): 28 s on 32 vCPUs (Intel Xeon).", "r²SCAN single point, 2 runs (68 atoms): 4 s (18 k-points) and 20 s (72 k-points) on 16 vCPUs.", "r²SCAN single point with band energies, 2 runs (68 atoms, 18 k-points): 9 s (bands at 45 k-points) and 11 s (bands at 24 k-points) on 16 vCPUs (AMD EPYC).", "r²SCAN+SOC single point with band energies (68 atoms, 18 k-points, with a search for the band edges over many further k-points): 15 s on 16 vCPUs (AMD EPYC).", "Together these used 31 vCPU-minutes.", "Of these, the runs added for a study of the band edges with spin–orbit coupling (methods run: r²SCAN, r²SCAN+SOC) used 16 vCPU-minutes.", "A calculation may also rest on runs that weren't added for it."]}}